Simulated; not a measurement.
{"formula": "SrMnO3", "space_group": "P6_3/mmc", "property": "electronic permittivity and Born charges", "method": {"name": "HSE06 perturbation theory, with the ions held, on the structure from r²SCAN+U (U = 1.7 eV on Mn), in its magnetic order", "program": "dft", "known_error": "In our tests of HSE06 on 15 magnetic insulators, beside four in which it gave no value or didn't finish, the electronic permittivity was typically 6% from the measured one, and no crystal's mean error was much over 10%, except in two compounds of Eu, whose values were 20 and 51% too high."}, "notes": ["The indices and the reflectance, at normal incidence, hold well below the gap and above the vibrations, and the polarisability is by Clausius and Mossotti's relation. A single permittivity is a mean over directions, and the single index and the reflectance follow from the mean electronic permittivity. The principal indices are listed lowest first, and the birefringence is their spread.", "Tensors have x along a and y in the plane of a and b, and a Born tensor is that of the atom at its site's listed position, with a row for each direction of the field. An element's sites are numbered in the structure's order.", "The remaining notes are on the crystal's structure and ground state.", "In our tests on oxides, the gap in r²SCAN with a U missed measured ones by 0.5 eV on average, and was about as often too wide as too narrow.", "r²SCAN+U can choose the wrong magnetic order, or give one to a crystal that really has none."], "caution": "Some of these results are doubtful; see the notes after them.", "values": {"electronic_permittivity": 5.81, "refractive_index": 2.41, "principal_refractive_indices": [2.342, 2.342, 2.545], "birefringence": 0.203, "reflectance_below_the_gap": 0.171, "electronic_polarisability_Å3_per_formula_unit": 8.38, "electronic_permittivity_tensor": [[5.48, 0, 0], [0, 5.48, 0], [0, 0, 6.48]], "born_charges_e": [{"site": "Sr1", "mean": 2.5, "tensor": [[2.49, 0, 0], [0, 2.49, 0], [0, 0, 2.53]]}, {"site": "Sr2", "mean": 2.77, "tensor": [[2.85, 0, 0], [0, 2.85, 0], [0, 0, 2.61]]}, {"site": "Mn1", "mean": 6.54, "tensor": [[6.51, 0, 0], [0, 6.51, 0], [0, 0, 6.6]]}, {"site": "Mn2", "mean": 4.93, "tensor": [[4.25, 0, 0], [0, 4.25, 0], [0, 0, 6.3]]}, {"site": "O1", "mean": -2.21, "tensor": [[-1.28, 0, 0], [0, -2.49, 0], [0, 0, -2.87]]}, {"site": "O2", "mean": -2.97, "tensor": [[-1.47, 0, 0], [0, -4.37, -1.9], [0, -2.22, -3.06]]}]}, "measured": ["Measured on SrMnO3 (cubic perovskite, Pm-3m): electronic permittivity 7.6 (ceramic, 300 K, infrared reflectivity above the phonon frequencies)."], "structure": {"cell": {"a": 5.427, "c": 13.398}, "sites": [["Sr", "2b", 0, 0, 0.25], ["Sr", "4f", "1/3", "2/3", 0.0886], ["Mn", "2a", 0, 0, 0], ["Mn", "4f", "1/3", "2/3", 0.6565], ["O", "6h", 0.5145, 0.029, 0.25], ["O", "12k", 0.1647, 0.3294, 0.5811]], "relaxed_in": "r²SCAN+U (U = 1.7 eV on Mn)", "starting_structure": "a calculated one from the Materials Project"}, "ground_state": {"method": "r²SCAN+U", "program": "dft", "energy_above_hull_meV_per_atom": 7, "magnetic_order": "antiferromagnetic"}, "notes_on_the_results": {"notes": ["The structure's stability wasn't tested in HSE06. In r²SCAN+U a vibration at Γ is imaginary, at 35i cm⁻¹.", "The remaining notes are on the crystal's structure and ground state.", "The crystal lies 7 meV per atom above another structure of this formula, one from the Materials Project in space group C222_1."]}, "run_times": {"this_property": ["HSE06 single point (30 atoms, 32 k-points, spin-polarised): 75 s on 16 vCPUs (AMD EPYC).", "HSE06 DFPT permittivity and Born charges with their ground state (30 atoms, 32 k-points, spin-polarised): 16 min on 32 vCPUs (AMD EPYC).", "Together these used 8.8 vCPU-hours."]}}